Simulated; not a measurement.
{"formula": "CaYIr2Ge4", "space_group": "Immm", "property": "optical response and colour of a metal", "method": {"name": "r²SCAN", "program": "dft", "known_error": "In our tests on 21 metals, its reflectance near 633 nm missed the measured one by 4 percentage points in the median, but by 19 to 28 in copper, TiN and AuAl₂, and in an earlier test by 38 in VN."}, "notes": ["The spectrum is that of independent particles, without local fields or spin–orbit coupling. The free electrons' damping isn't calculated, but taken as 0.1 eV. The transitions between bands are smeared by 0.1 eV, and their lifetimes, which would smooth peaks and dips, are left out.", "A reflectance is a flat surface's at normal incidence, and the colour is that of its mirror reflection in daylight. They and ε are means over polarisations. The film is free-standing and has that mean ε, and the sunlight is AM1.5G. The sphere is far smaller than the wavelength, and a value for a range is a mean over photon energy.", "The lowest plasmon is taken as the first energy at which ε₁ rises through zero with an ε₂ under 2, or under 5 if that zero is sharp. The strongest peak of energy loss can lie far higher. Over 8 eV ε₁ often grazes zero, so the plasmon can be many eV wide, and another zero could have counted. Its energy hasn't been tested against measurement."], "values": {"unscreened_plasma_energy_of_free_electrons_eV": 3.35, "least_unscreened_plasma_energy_over_polarisations_eV": 2.37, "polarisation_of_plasmon_and_onset": "along a", "lowest_plasmon_eV": 17.65, "interband_onset_eV": null, "reflectance_percent": {"450 nm": 43, "550 nm": 43, "633 nm": 47, "650 nm": 47}, "permittivity_at_633_nm": {"ε1": 2.9, "ε2": 15}, "interband_ε2": {"0.5 eV": 38, "0.75 eV": 34, "1 eV": 24, "1.25 eV": 20, "1.5 eV": 18, "2 eV": 15, "3 eV": 11, "5 eV": 9.9}, "colour_CIELAB": {"L*": 72, "a*": 3, "b*": 1, "C*": 3}, "sunlight_absorbed_by_an_opaque_piece_percent": 49, "daylight_through_a_10_nm_film_percent": 32, "width_of_hyperbolic_range_eV": 0.0, "absorption_of_a_small_sphere_in_water_um2_per_um3": {"400 to 700 nm": 15, "700 to 1350 nm": 7.0}, "mean_interband_ε2_from_800_to_2500_nm": 26}, "structure": {"cell": {"a": 4.278, "b": 8.913, "c": 15.903}, "sites": [["Ca", "4i", 0, 0, 0.2059], ["Y", "4g", 0, 0.2452, 0], ["Ir", "8l", 0, 0.2496, 0.3565], ["Ge", "4i", 0, 0, 0.4216], ["Ge", "4j", 0.5, 0, 0.0775], ["Ge", "8l", 0, 0.3482, 0.2009]], "relaxed_in": "r²SCAN", "starting_structure": "a calculated one from the Open Quantum Materials Database"}, "ground_state": {"method": "r²SCAN", "program": "dft", "energy_above_hull_meV_per_atom": 28, "magnetic_order": "none"}, "notes_on_the_results": {"notes": ["The free electrons' plasma energy is 3.35 eV (4.7 along a, 2.5 along b and 2.4 along c). The plasmon is given for light polarised along a, where the crystal conducts best. That polarisation's ε₁ first rises through zero at 1.49 eV, but with an ε₂ of 11 that is too damped to count as a plasmon. The lowest zero that is sharp, or has little loss, is the plasmon at 17.65 eV.", "For light polarised along a, the ε₂ of the transitions between bands is already over 1 at 0.3 eV, the lowest energy that is looked at, so no onset is given. A clear window, in which it stays under 1 just above the plasmon, is looked for only where the plasmon lies under 5 eV.", "At 633 nm, by axis, ε is 1.2 + 11i along a, 8.9 + 13i along b and −1.3 + 21i along c. Depending on the polarisation, it reflects 43% along a, 41% along b and 56% along c, a contrast of 14 points by the unrounded values.", "The absorption of a small sphere of it in water has no strong, clear peak between 0.5 and 5 eV, but rises to 47 μm² per μm³ by 5 eV. The sphere's plasmon needs ε₁ near −3.5 and a small ε₂.", "From 4.32 eV to 6.23 eV, ε₁ is negative for one polarisation and positive for another, and that is the widest of several such stretches. But to count as hyperbolic it has to be larger in size than ε₂ in both, and no such range is 0.05 eV wide. Within that stretch it comes nearest at 4.56 eV, where ε is 2.2 + 9.8i along a, −2.4 + 13i along b and 0.68 + 9.9i along c."]}, "run_times": {"this_property": ["r²SCAN single point with independent-particle optics (16 atoms, 225 k-points, 241 bands, k·p interpolation between the k-points): 86 s on 16 vCPUs (AMD EPYC)."]}}